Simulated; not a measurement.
{"formula": "C18H20CuN6O10", "space_group": "P-1", "property": "refractive index and optical absorption", "method": {"name": "r²SCAN+rVV10 by independent particles, moved to HSE06's gap, without excitons, local fields, phonons or spin–orbit coupling", "program": "dft", "known_error": "We have no test on magnets, and in our tests on 54 other crystals with direct gaps over 1.2 eV, it missed the refractive index measured below the gap by 3% on average."}, "notes": ["In a magnet one shift for all transitions is crude, and those within an ion's own shell, which colour many such crystals, are missing. Local fields, which are strong in a molecule or a molecular ion, would lower the index most along its bonds, and can halve the birefringence, though they hardly changed a carbonate's.", "The onsets share the error of HSE06's gap. In our tests on nine magnetic oxides of copper, HSE06's gap was always wider than the measured one, by 1.4 eV on average.", "Coordinates of k are in the reciprocal axes of the conventional cell.", "The remaining notes are on the crystal's structure and ground state.", "r²SCAN binds monovalent Cu in oxides too weakly against divalent Cu and the metal, by about 0.1 eV for each Cu atom in our test against measurement. So it makes Cu₂O unstable against CuO and Cu, though the real one is stable.", "Without a U, the gap in r²SCAN+rVV10 of a compound with moments on an open d shell can be several times too narrow.", "r²SCAN+rVV10 can choose the wrong magnetic order, or give one to a crystal that really has none."], "caution": "The crystal's structure or ground state is in some doubt; see the notes after the results.", "values": {"refractive_index_at_long_wavelengths": 1.68, "electronic_permittivity": 2.83, "refractive_index_at_589_nm": 1.71, "refractive_index_at_589_nm_by_polarisation": {"at 34° from c": 1.55, "at 57° from b": 1.71, "at 33° from b": 1.87}, "birefringence_at_long_wavelengths": 0.289, "birefringence_at_589_nm": 0.32, "abbe_number": 29, "onset_of_direct_absorption_at_1_per_μm_eV": 4.09, "onset_above_band_gap_eV": 0.5, "onset_of_direct_absorption_at_10_per_μm_eV": 4.53, "direct_absorption_at_589_nm_per_μm": 0, "efficiency_of_an_ideal_solar_cell_0.5_μm_thick_by_direct_absorption_percent": 0.2}, "structure": {"cell": {"a": 6.081, "b": 7.591, "c": 12.299, "alpha": 76.86, "beta": 88.1, "gamma": 70.33}, "sites": [["Cu", "1a", 0, 0, 0], ["C", "2i", 0.1168, 0.4762, 0.3758], ["C", "2i", 0.1523, 0.6884, 0.6436], ["C", "2i", 0.17, 0.1679, 0.5008], ["C", "2i", 0.2653, 0.2153, 0.9055], ["C", "2i", 0.3263, 0.8736, 0.2456], ["C", "2i", 0.37, 0.7146, 0.9033], ["C", "2i", 0.3749, 0.0235, 0.8763], ["C", "2i", 0.4367, 0.0206, 0.1918], ["C", "2i", 0.4361, 0.3277, 0.1625], ["O", "2i", 0.0926, 0.2271, 0.969], ["O", "2i", 0.1514, 0.8664, 0.2033], ["O", "2i", 0.2921, 0.4925, 0.4171], ["O", "2i", 0.3498, 0.3425, 0.8691], ["O", "2i", 0.4279, 0.7683, 0.3414], ["N", "2i", 0.044, 0.3285, 0.4115], ["N", "2i", 0.2805, 0.8897, 0.922], ["N", "2i", 0.3411, 0.1965, 0.2107], ["H", "2i", 0.0105, 0.5869, 0.3059], ["H", "2i", 0.091, 0.8134, 0.6809], ["H", "2i", 0.0468, 0.1366, 0.5625], ["H", "2i", 0.2296, 0.5603, 0.7096], ["H", "2i", 0.2839, 0.7045, 0.5832], ["H", "2i", 0.2531, 0.041, 0.4668], ["H", "2i", 0.2866, 0.6102, 0.9383], ["H", "2i", 0.3021, 0.2033, 0.54], ["H", "2i", 0.3592, 0.6564, 0.3718], ["H", "2i", 0.359, 0.4718, 0.1761]], "relaxed_in": "r²SCAN+rVV10", "starting_structure": "a measured one from the Crystallography Open Database"}, "ground_state": {"method": "r²SCAN+rVV10", "program": "dft", "energy_above_hull_meV_per_atom": 226, "magnetic_order": "ferromagnetic", "kind_of_order_is_decided_in_this_method": false}, "notes_on_the_results": {"notes": ["Every transition is moved up by 1.59 eV, which makes the least direct gap 3.62 eV, as in HSE06. The band gap in HSE06 is 3.59 eV, and without phonons nothing is absorbed between the two.", "The transition across r²SCAN+rVV10's least direct gap, at the zone-boundary point k = (0.5, 0.5, 0.5), is forbidden or nearly so: its Kane energy 2|p|²/m is under 0.01 eV. The first transition at that point whose mean Kane energy is 1 eV or more lies 2.32 eV higher.", "Direct absorption that is under 1 per μm, but can still matter in a thick piece, begins at the least direct gap of 3.62 eV.", "Some polarisation reaches 1 per μm at 3.84 eV, and at 4.51 eV all of them do, a spread of 0.66 eV. The first polarisation lies at 22° from a and the last at 34° from b, 77° apart. In between, the strongest absorption falls back to 0.10 per μm, at 4.00 eV.", "Up to 11 eV, the mean ε₂, smoothed by 0.1 eV, has 5 peaks, of which the lowest in energy and the most prominent are 0.70 at 4.6 eV, 2.2 at 6.1 eV, 2.2 at 7.2 eV and 3.0 at 8.7 eV.", "The remaining notes are on the crystal's structure and ground state.", "Its volume ends 7% smaller than in the measured structure from which it began. The calculation leaves out thermal and zero-point expansion.", "The magnetic order is undecided, since the lowest states are too close to rank with confidence.", "The gap depends on the order: in r²SCAN+rVV10 and on the same k-points, another state, with opposed spins and no net moment, has a gap that is 0.05 eV wider."]}, "run_times": {"this_property": ["HSE06 single point with band energies (55 atoms, 18 k-points, bands at 6 k-points, spin-polarised): 71 s on 32 vCPUs (Intel Xeon).", "r²SCAN+rVV10 single point with independent-particle optics (55 atoms, 90 k-points, 230 bands, k·p interpolation between the k-points, spin-polarised): 2.2 min on 16 vCPUs (AMD EPYC).", "r²SCAN+rVV10 single point with independent-particle optics (55 atoms, 90 k-points, 1 k-point for the optics, 71 empty bands, spin-polarised): 3.5 min on 16 vCPUs (Intel Xeon).", "Together these used 2.1 vCPU-hours."]}}